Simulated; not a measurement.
{"formula": "Mg2NiRhGe2", "space_group": "Ibam", "property": "optical response and colour of a metal", "method": {"name": "r²SCAN", "program": "dft", "known_error": "In our tests on 21 metals, its reflectance near 633 nm missed the measured one by 4 percentage points in the median, but by 19 to 28 in copper, TiN and AuAl₂, and in an earlier test by 38 in VN."}, "notes": ["The spectrum is that of independent particles, without local fields or spin–orbit coupling. The free electrons' damping isn't calculated, but taken as 0.1 eV. The transitions between bands are smeared by 0.1 eV, and their lifetimes, which would smooth peaks and dips, are left out.", "A reflectance is a flat surface's at normal incidence, and the colour is that of its mirror reflection in daylight. They and ε are means over polarisations. The film is free-standing and has that mean ε, and the sunlight is AM1.5G. The sphere is far smaller than the wavelength, and a value for a range is a mean over photon energy. The dip is the lowest clear local minimum from 390 to 750 nm, and its place is only rough.", "The lowest plasmon is taken as the first energy at which ε₁ rises through zero with an ε₂ under 2, or under 5 if that zero is sharp. The strongest peak of energy loss can lie far higher. Over 8 eV ε₁ often grazes zero, so the plasmon can be many eV wide, and another zero could have counted. Its energy hasn't been tested against measurement."], "structure": {"cell": {"a": 5.564, "b": 12.311, "c": 5.697}, "sites": [["Mg", "8j", 0.2459, 0.341, 0], ["Ni", "4a", 0, 0, 0.25], ["Rh", "4b", 0.5, 0, 0.25], ["Ge", "8j", 0.2371, 0.1171, 0]], "relaxed_in": "r²SCAN", "starting_structure": "a calculated one from the Alexandria database"}, "values": {"unscreened_plasma_energy_of_free_electrons_eV": 4.14, "least_unscreened_plasma_energy_over_polarisations_eV": 3.79, "polarisation_of_plasmon_and_onset": "along b", "lowest_plasmon_eV": 16.73, "interband_onset_eV": null, "reflectance_percent": {"450 nm": 37, "550 nm": 50, "633 nm": 49, "650 nm": 49}, "permittivity_at_633_nm": {"ε1": -1.1, "ε2": 13}, "dip_in_reflectance": {"wavelength_nm": 420, "reflectance_percent": 35}, "interband_ε2": {"0.5 eV": 64, "0.75 eV": 34, "1 eV": 25, "1.25 eV": 17, "1.5 eV": 14, "2 eV": 13, "3 eV": 8.6, "5 eV": 7.9}, "plasmonic_quality_−ε1/ε2_at_633_nm": 0.08, "colour_CIELAB": {"L*": 75, "a*": -5, "b*": 12, "C*": 13}, "sunlight_absorbed_by_an_opaque_piece_percent": 42, "daylight_through_a_10_nm_film_percent": 34, "width_of_hyperbolic_range_eV": 0.0, "absorption_of_a_small_sphere_in_water_um2_per_um3": {"400 to 700 nm": 22, "700 to 1350 nm": 7.7}, "mean_interband_ε2_from_800_to_2500_nm": 27}, "ground_state": {"method": "r²SCAN", "program": "dft", "energy_above_hull_meV_per_atom": 42, "magnetic_order": "none"}, "notes_on_the_results": {"notes": ["The free electrons' plasma energy is 4.14 eV (3.8 along a, 4.4 along b and 4.2 along c). The plasmon is given for light polarised along b, where the crystal conducts best. That polarisation's ε₁ first rises through zero at 2.60 eV, but with an ε₂ of 5.1 that is too damped to count as a plasmon. The lowest zero that is sharp, or has little loss, is the plasmon at 16.73 eV.", "Up to 8 eV, the mean ε₂ of the transitions between bands has a local peak of 12 at 3.9 eV. For light polarised along b, the ε₂ of the transitions between bands is already over 1 at 0.3 eV, the lowest energy that is looked at, so no onset is given. A clear window, in which it stays under 1 just above the plasmon, is looked for only where the plasmon lies under 5 eV.", "At 633 nm, depending on the polarisation, it reflects 52% along a, 46% along b and 48% along c, a contrast of 6 points.", "Between 0.5 and 5 eV, a small sphere of it in water absorbs with its most prominent peak at 2.56 eV, where its cross-section for each volume is 29 μm² per μm³ and ε is −0.64 + 5.4i for the polarisation that absorbs most. By 5 eV that cross-section has risen further, to 64. The sphere's plasmon needs ε₁ near −3.5 and a small ε₂.", "From 3.78 eV to 4.56 eV, ε₁ is negative for one polarisation and positive for another, and that is the widest of several such stretches. But to count as hyperbolic it has to be larger in size than ε₂ in both, and no such range is 0.05 eV wide. Within that stretch it comes nearest at 4.00 eV, where ε is −2.1 + 11i along a, 2.7 + 14i along b and −0.48 + 11i along c."]}, "run_times": {"this_property": ["r²SCAN single point with independent-particle optics (12 atoms, 320 k-points, 160-point k-mesh for the optics, 164 bands, k·p interpolation between the k-points): 2.4 min on 4 vCPUs (AMD EPYC)."]}}